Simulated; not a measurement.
{"formula": "Ga7Te10", "space_group": "R32", "property": "surface energy and band edges", "of": {"face": "(0 1 -1 2)", "terminations": ["half a plane of Te, with 2 Ga at 0.62 Å beneath it as cut", "half a plane of Te, with 2 Ga at 0.62 Å beneath it as cut"]}, "method": {"name": "r²SCAN+rVV10 on a slab", "program": "dft"}, "notes": ["The cut leaves half of one plane on each side, and a face that ends in a whole plane can have very different values.", "The cut breaks 4.1 Ga–Te (2.56 to 2.67 Å) and 0.7 Ga–Ga (2.47 Å) bonds per nm², for the two new faces together.", "The slab's two sides end in the same planes, but their atoms may lie differently, so its energy and stress are their means, and any pair of numbers has one for each.", "The slab is bare and stoichiometric. A learned potential (PET-OMat) chose its cut and starting positions, from which r²SCAN+rVV10 relaxed it, with its middle held.", "The values leave out spin–orbit coupling.", "The remaining notes are on the crystal's structure and ground state.", "Without spin–orbit coupling, a narrow gap in r²SCAN+rVV10 of a compound of Sb, Te, Hg or Tl can be too wide as well as too narrow."], "caution": "Some of these results are doubtful; see the notes after them.", "structure": {"cell": {"a": 14.389, "c": 17.886}, "sites": [["Ga", "6c", 0, 0, 0.069], ["Ga", "18f", 0.0042, 0.4166, 0.7488], ["Ga", "18f", 0.0787, 0.1929, 0.2691], ["Te", "6c", 0, 0, 0.332], ["Te", "9d", 0.5872, 0, 0], ["Te", "9e", 0.1717, 0, 0.5], ["Te", "18f", 0.0316, 0.4665, 0.3954], ["Te", "18f", 0.0532, 0.8621, 0.1279]], "relaxed_in": "r²SCAN+rVV10", "starting_structure": "a measured one from the Crystallography Open Database", "slab": {"atoms": 102, "thickness_A": 21.8, "surface_cell": {"a": 10.23, "b": 14.39, "gamma": 90.0}}}, "values": {"mean_surface_energy_J_per_m2": null, "ionisation_energy_eV": null, "electron_affinity_eV": null}, "ground_state": {"method": "r²SCAN+rVV10", "program": "dft", "energy_above_hull_meV_per_atom": 0, "magnetic_order": "none"}, "notes_on_the_results": {"notes": ["More than 3.5 Å below the face, neighbouring atoms move 0.5 Å against each other as the slab relaxes, so it may no longer be a piece of this crystal. So its figures are unreliable, and none is given as a value."], "on_the_method": {"known_error": "None applies, since it gives no value."}}, "run_times": {"this_property": ["The learned potential PET-OMat, first guess at the structure, which DFT may not use (34 atoms): 12 s on 4 vCPUs (AMD EPYC).", "The learned potential PET-OMat, screening and relaxations of candidate slabs, 4 runs: from 69 s (at most 128 atoms, 1 face) to 5.1 min (at most 128 atoms, 10 faces) on 16 vCPUs (AMD EPYC), summing to 12 min.", "r²SCAN+rVV10 single point, 27 runs: from 20 s (34 atoms, 16 k-points) to 12 min (102 atoms, 36 k-points, cell with vacuum) on 16 vCPUs (AMD EPYC), summing to 1.8 h.", "r²SCAN+rVV10 single point, 3 runs: from 44 s (34 atoms, 12 k-points) to 3.8 min (68 atoms, 6 k-points, cell with vacuum) on 4 vCPUs, summing to 6.4 min.", "r²SCAN+rVV10 relaxation in a fixed cell, 12 runs (cell with vacuum): from 2.2 min (68 atoms, 4 k-points, 8 steps) to 8.8 min (102 atoms, 6 k-points, 9 steps) on 16 vCPUs, summing to 60 min.", "r²SCAN+rVV10 single point with band energies, 4 runs: from 23 s (34 atoms, 3×3×3 k-mesh, bands at 1 k-point) to 14 min (102 atoms, 24 k-points, bands at 14 k-points, cell with vacuum) on 16 vCPUs (AMD EPYC), summing to 24 min.", "r²SCAN+rVV10 single point with band energies (34 atoms, 2×2×2 k-mesh, bands at 1 k-point): 21 s on 4 vCPUs (AMD EPYC).", "HSE06 single point with band energies (34 atoms, 2×2×2 k-mesh, bands at 2 k-points): 2.7 min on 32 vCPUs (AMD EPYC).", "HSE06 single point, 3 runs (68 atoms, cell with vacuum): from 80 min (2 k-points) to 4.5 h (4 k-points) on 32 vCPUs (Intel Xeon), summing to 8.7 h.", "Together these used 335 vCPU-hours.", "These runs were for 6 cuts of its faces together."]}}